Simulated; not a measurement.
{"formula": "IrZn3", "space_group": "I4/mmm", "property": "optical response and colour of a metal", "method": {"name": "r²SCAN", "program": "dft", "known_error": "In our tests on 21 metals, its reflectance near 633 nm missed the measured one by 4 percentage points in the median, but by 19 to 28 in copper, TiN and AuAl₂, and in an earlier test by 38 in VN."}, "notes": ["The spectrum is that of independent particles, without local fields or spin–orbit coupling. The free electrons' damping isn't calculated, but taken as 0.1 eV. The transitions between bands are smeared by 0.1 eV, and their lifetimes, which would smooth peaks and dips, are left out.", "A reflectance is a flat surface's at normal incidence, and the colour is that of its mirror reflection in daylight. They and ε are means over polarisations. The film is free-standing and has that mean ε, and the sunlight is AM1.5G. The sphere is far smaller than the wavelength, and a value for a range is a mean over photon energy.", "The lowest plasmon is taken as the first energy at which ε₁ rises through zero with an ε₂ under 2, or under 5 if that zero is sharp. The strongest peak of energy loss can lie far higher. Over 8 eV ε₁ often grazes zero, so the plasmon can be many eV wide, and another zero could have counted. Its energy hasn't been tested against measurement."], "structure": {"cell": {"a": 3.785, "c": 15.154}, "sites": [["Ir", "4e", 0, 0, 0.1222], ["Zn", "4c", 0, 0.5, 0], ["Zn", "4d", 0, 0.5, 0.25], ["Zn", "4e", 0, 0, 0.3733]], "relaxed_in": "r²SCAN", "starting_structure": "a calculated one from the Alexandria database"}, "values": {"unscreened_plasma_energy_of_free_electrons_eV": 5.39, "least_unscreened_plasma_energy_over_polarisations_eV": 4.54, "polarisation_of_plasmon_and_onset": "across c", "lowest_plasmon_eV": 15.81, "interband_onset_eV": null, "reflectance_percent": {"450 nm": 45, "550 nm": 49, "633 nm": 54, "650 nm": 56}, "permittivity_at_633_nm": {"ε1": -3.1, "ε2": 15}, "interband_ε2": {"0.5 eV": 72, "0.75 eV": 41, "1 eV": 24, "1.25 eV": 16, "1.5 eV": 19, "2 eV": 14, "3 eV": 11, "5 eV": 9.8}, "plasmonic_quality_−ε1/ε2_at_633_nm": 0.21, "colour_CIELAB": {"L*": 76, "a*": 0, "b*": 5, "C*": 5}, "sunlight_absorbed_by_an_opaque_piece_percent": 39, "daylight_through_a_10_nm_film_percent": 29, "width_of_hyperbolic_range_eV": 0.0, "absorption_of_a_small_sphere_in_water_um2_per_um3": {"400 to 700 nm": 20, "700 to 1350 nm": 5.5}, "mean_interband_ε2_from_800_to_2500_nm": 31}, "ground_state": {"method": "r²SCAN", "program": "dft", "energy_above_hull_meV_per_atom": 10, "magnetic_order": "none"}, "notes_on_the_results": {"notes": ["The free electrons' plasma energy is 5.39 eV (5.8 across c and 4.5 along c). The plasmon is given for light polarised across c, where the crystal conducts best. That polarisation's ε₁ first rises through zero at 2.55 eV, but with an ε₂ of 11 that is too damped to count as a plasmon. The lowest zero that is sharp, or has little loss, is the plasmon at 15.81 eV.", "Up to 8 eV, the mean ε₂ of the transitions between bands has a local peak of 15 at 4.2 eV. For light polarised across c, the ε₂ of the transitions between bands is already over 1 at 0.3 eV, the lowest energy that is looked at, so no onset is given. A clear window, in which it stays under 1 just above the plasmon, is looked for only where the plasmon lies under 5 eV.", "At 633 nm, depending on the polarisation, it reflects 52% across c and 57% along c, a contrast of 5 points.", "Between 0.5 and 5 eV, a small sphere of it in water absorbs with its most prominent peak at 3.70 eV, where its cross-section for each volume is 29 μm² per μm³ and ε is 0.79 + 10i for the polarisation that absorbs most. By 5 eV that cross-section has risen further, to 53. The sphere's plasmon needs ε₁ near −3.5 and a small ε₂.", "From 2.55 eV to 3.40 eV, ε₁ is negative for one polarisation and positive for another, and that is the widest of several such stretches. But to count as hyperbolic it has to be larger in size than ε₂ in both, and no such range is 0.05 eV wide. Within that stretch it comes nearest at 2.88 eV, where ε is 1.4 + 10i across c and −2.1 + 13i along c."]}, "run_times": {"this_property": ["r²SCAN single point with independent-particle optics (8 atoms, 512 k-points, 101 bands, k·p interpolation between the k-points): 78 s on 4 vCPUs (Intel Xeon)."]}}